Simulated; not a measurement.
{"title": "The binding of Ru–B pairs in Cu", "host": {"structure": "face-centred cubic", "space_group": "Fm-3m (225)", "sites_in_the_supercell": 108, "its_shortest_side_Å": 10.7}, "method": "Plane-wave PAW DFT in VASP 6.6.1, at 0 K and with no zero-point energy, in one periodic supercell of the ideal crystal. The learned potential PET-MAD proposed starts, and r²SCAN relaxed them. PBEsol and RPBE are single points on those structures, scaled to each one's own volume, and might themselves prefer others. All three share r²SCAN's corrections for a denser k-mesh and for elastic images. Relaxations were at a fixed lattice, at 420 eV on a 2×2×2 shifted mesh. The pairs' began shaken, and any symmetry that they nearly ended with was then made exact. The guests' values are from final single points at 500 eV, on a 4×4×4 shifted mesh, with Gaussian smearing of 0.2 eV extrapolated to none. The denser mesh is 6×6×6 shifted, with r²SCAN's density held, so VASP warns of its stress and forces, which aren't used. The potential relaxed 33 placings of the pair, and r²SCAN 2 of those: the nearest few, and the potential's lowest. So a lower form, or a bound one further apart, can have been missed. Sites are compared without the correction for images, with a replaced atom going to the bulk. Alone, Ru was relaxed with spin. No lone moment over 0.15 μB lasted, and the pairs ran without spin. A run with spin began with a few cycles of PBEsol+U, which aren't meant to converge, so that its moments started full. No value has a U.", "definitions": "A binding energy is the total energy of the two lone guests' cells, less that of the pair's cell and the perfect one, so it's positive where they attract. It's corrected for each cell's elastic energy with its periodic images, by point dipoles in an anisotropic continuum, from r²SCAN's stresses and stiffness in all three methods. Each guest is on the site that r²SCAN found lowest for it alone, of those listed as tried, and may shift in a pair. Only the lowest place of each sort is given, and another, such as a second kind of void, can lie within 0.03 eV. The host lacks only the atoms that the guests replace. No further vacancy, antisite or third guest takes part, and nothing precipitates, though any of those may lie far lower. Spins are collinear, with no spin–orbit coupling. A relaxation volume is that by which the free crystal would swell, and a moment is that in the atom's own sphere. A guest's neighbours are the host's atoms up to 0.35 Å beyond its nearest. A lone guest's offset of under 0.1 Å from its site may only be left from a shaken start.", "lab_check": "Pairs of a substitutional and an interstitial guest missed our mark against measurements. For O with Ti, V and Ta in Nb, r²SCAN binds too weakly by 0.19, 0.14 and 0.24 eV (27, 25 and 80%), so its mean error is 37% of their mean binding, where the mark was 30%. The signs and the order are right. Those measurements (Lauf and Altstetter, Acta Metall. 27, 1979) rest on a model of trapping in alloys of a few per cent. No other host, and no interstitial but O, was checked.", "known_errors": "The cell's size is probably the largest error. Going from 108 to 256 atoms moved r²SCAN's binding energy of the closest pair by 0.004 eV (2%) for Al–Al in Cu and 0.005 (10%) for Cu–Cu in Al, but by 0.08 (48%) for Ti–O in Al, whose greatest fell by 0.06 (60%). So one of under about 0.1 eV may be the cell's, even where the methods agree. Relaxing at the coarser settings can leave 0.02 eV, which is 20% of a weak binding of 0.1 eV. In five cases, denser meshes moved r²SCAN's by up to 0.024 eV (at most 14% of a case's largest), and the other two methods', with the shared correction, by up to 0.04 (at most 42%). In two, a higher cutoff with harder datasets moved them by up to 0.008 eV (5%). Those tests moved a lone guest's relaxation volume by up to 1.3 Å³ (20%). A harder search with the same potential, from another seed, found no lower pair in 6 of 6 cases. All these tests were in Al or Cu, but for one of the self-consistent mesh in Mo. Halving the smearing moves a binding energy by 0.005 eV on average (5% of a weak one), and by up to 0.025. No second code has repeated these values.", "host's_volume_per_atom_Å³": {"r²SCAN": 11.39, "PBEsol": 11.31, "RPBE": 12.41}, "lone_guests_in_r²SCAN": {"Ru": {"site": "in place of Cu", "neighbours_Å": "12 Cu at 2.56", "off_its_site_Å": 0.0, "Bader_charge": -0.26, "moment_μB": 0.0, "relaxation_volume_Å³": 3.2, "principal_elastic_dipoles_eV": [3.3, 3.3, 3.3]}, "B": {"site": "between the sites", "other_sites_tried_eV_above_it": {"in place of Cu": 0.07}, "neighbours_Å": "6 Cu at 1.94", "Bader_charge": -0.25, "relaxation_volume_Å³": 10.2, "principal_elastic_dipoles_eV": [10.4, 10.4, 10.4]}}, "pairs": [{"distance_Å": 1.91, "binding_energy_eV": {"r²SCAN": 0.862, "PBEsol": 0.821, "RPBE": 0.907}, "of_which_the_corrections_eV": {"for_images": 0.021, "to_the_densest_mesh": -0.019}, "r²SCAN": {"shared_neighbours": 4, "change_in_relaxation_volume_Å³": 0.7, "host's_largest_move_Å": 0.18, "Ru": {"neighbours_Å": "4 Cu at 2.52, 4 Cu at 2.59, 4 Cu at 2.73", "off_its_site_Å": 0.11, "Bader_charge": -0.33}, "B": {"neighbours_Å": "1 Cu at 1.93, 4 Cu at 1.96", "Bader_charge": -0.09}}}, {"distance_Å": 4.09, "binding_energy_eV": {"r²SCAN": 0.027, "PBEsol": 0.024, "RPBE": 0.044}, "of_which_the_corrections_eV": {"for_images": 0.013, "to_the_densest_mesh": -0.024}, "r²SCAN": {"shared_neighbours": 1, "change_in_relaxation_volume_Å³": 0.1, "host's_largest_move_Å": 0.2, "Ru": {"neighbours_Å": "1 Cu at 2.51, 1 Cu at 2.53, 4 Cu at 2.55, 2 Cu at 2.56, 4 Cu at 2.58", "off_its_site_Å": 0.04, "Bader_charge": -0.26}, "B": {"neighbours_Å": "1 Cu at 1.92, 1 Cu at 1.94, 4 Cu at 1.95", "Bader_charge": -0.24}}}], "greatest_binding_energy_of_these_eV": {"r²SCAN": 0.862, "PBEsol": 0.821, "RPBE": 0.907}, "the_methods'_agreement": {"the_closest_form": "attracts in r²SCAN, PBEsol and RPBE", "each_method's_lowest_form": "attracts in r²SCAN, PBEsol and RPBE", "methods_that_prefer_another_form_than_r²SCAN's_by_over_0.02_eV": "none"}, "pairing_constant": {"about": "The number of pairs over the product of the lone guests' numbers, all three counted per host atom, in a dilute solution at equilibrium. It's summed over the listed forms that bind, each by its number of orientations, and has no vibrational or magnetic entropy, so it's good only to an order of magnitude at best. It's less sure where a lone guest rattles on its site, as F does in Cu, whose 24 orientations could as well count as one. The guests may not move fast enough to reach it.", "log10_at_100_°C": {"r²SCAN": 12.4, "PBEsol": 11.9, "RPBE": 13.0}, "log10_at_400_°C": {"r²SCAN": 7.2, "PBEsol": 6.9, "RPBE": 7.6}}, "atoms_near_r²SCAN's_lowest_pair_Å": "Ru 0.00 0.00 0.00; B 0.00 0.00 1.91; Cu 0.00 0.00 3.85; Cu 1.96 0.00 1.90; Cu -1.96 0.00 1.90; Cu 0.00 1.96 1.90; Cu 0.00 -1.96 1.90; Cu 1.85 0.00 -1.72; Cu -1.85 0.00 -1.72; Cu 0.00 1.85 -1.72; Cu 0.00 -1.85 -1.72; Cu 1.83 1.83 0.08; Cu -1.83 1.83 0.08; Cu 1.83 -1.83 0.08; Cu -1.83 -1.83 0.08; Cu 1.80 1.80 3.69; Cu -1.80 1.80 3.69; Cu 1.80 -1.80 3.69; Cu -1.80 -1.80 3.69", "doubts": ["Some of these results are doubtful; see the notes after them."], "notes_on_the_results": {"doubts": ["For the lone B, a position in place of Cu lies only 0.07 eV higher, so it may be the real one.", "At 4.09 Å, the correction to the densest mesh is over half the size of r²SCAN's binding energy, and a denser one could change it again. The methods share that correction, so their agreement doesn't test it."]}, "run_times": ["a reference's energy against its size, by r²SCAN in VASP (1 atoms): 138 s on 32 vCPUs (AMD EPYC).", "a reference's energy against its size, by PBEsol in VASP (1 atoms): 50 s on 32 vCPUs (AMD EPYC).", "a reference's energy against its size, by RPBE in VASP (1 atoms): 55 s on 32 vCPUs (AMD EPYC).", "a relaxation by r²SCAN at the quick settings, in VASP, 8 runs (108 to 109 atoms): 539 to 4,213 s each on 32 vCPUs (AMD EPYC, Intel Xeon).", "the strained host, for its stiffness, by r²SCAN in VASP, 6 runs (1 atoms): 391 to 592 s each on 32 vCPUs (AMD EPYC).", "tests of the perfect cell for a distortion and a moment, by r²SCAN in VASP (108 atoms): 4,659 s on 32 vCPUs (AMD EPYC).", "a single point by r²SCAN at the final settings, and on a denser mesh with its density held, in VASP, 6 runs (108 to 109 atoms): 1,331 to 16,500 s each on 32 vCPUs (AMD EPYC, Intel Xeon).", "a search with the learned potential PET-MAD, 6 runs: 29 to 178 s each on 8 vCPUs (AMD EPYC, Intel Xeon).", "a single point by PBEsol at the final settings, in VASP, 5 runs (108 to 109 atoms): 366 to 2,006 s each on 32 vCPUs (AMD EPYC, Intel Xeon).", "a single point by RPBE at the final settings, in VASP, 5 runs (108 to 109 atoms): 449 to 3,177 s each on 32 vCPUs (AMD EPYC, Intel Xeon)."]}